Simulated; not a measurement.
{"formula": "La2MnPt3Sb4", "space_group": "P-4m2", "property": "plasma frequency and Fermi velocity", "method": {"name": "r²SCAN", "program": "The DFT code and BoltzTraP2 26.3.1", "known_error": "In our tests on 28 metals, its plasma frequencies missed the measured ones by 13% in the median and were mostly too high, most of all in the magnets Fe and FeSn, at 1.7 and 2.6 times the measured."}, "notes": ["BoltzTraP2 interpolated the bands from 302 irreducible k-points. The sums over the Fermi surface are at 300 K, without spin–orbit coupling. The plasma frequency is Drude's, unscreened. All electrons are taken to have one mean free path λ, which isn't calculated. Correlations that make electrons heavier are left out.", "These are the figures of the magnetic order that is given, and can change much with that order.", "The remaining notes are on the crystal's structure and ground state.", "r²SCAN can give a metal moments that are too large, or that the real one lacks, and can choose the wrong order."], "structure": {"cell": {"a": 4.624, "c": 10.834}, "sites": [["La", "2g", 0, 0.5, 0.2468], ["Mn", "1a", 0, 0, 0], ["Pt", "1b", 0.5, 0.5, 0], ["Pt", "2g", 0, 0.5, 0.6257], ["Sb", "1c", 0.5, 0.5, 0.5], ["Sb", "1d", 0, 0, 0.5], ["Sb", "2g", 0, 0.5, 0.8679]], "relaxed_in": "r²SCAN", "starting_structure": "a calculated one from the Alexandria database"}, "values": {"plasma_frequency_eV": 2.37, "rms_fermi_velocity_1e5_m_per_s": 3.85, "resistivity_times_mean_free_path_1e-16_ohm_m2": 39.1, "lowest_plasma_frequency_eV": 1.22, "highest_plasma_frequency_eV": 2.77, "resistivity_times_mean_free_path_along_best_axis_1e-16_ohm_m2": 29.5, "resistivity_times_mean_free_path_along_worst_axis_1e-16_ohm_m2": 111}, "ground_state": {"method": "r²SCAN", "program": "dft", "energy_above_hull_meV_per_atom": 119, "magnetic_order": "antiferromagnetic"}, "notes_on_the_results": {"notes": ["The plasma frequency is 2.77 eV in the ab plane and 1.22 along c, with a root mean square of 2.37. On their own k-mesh, these sums have 0.33 states per eV and atom at the Fermi level.", "The resistivity times λ is 29.5 × 10⁻¹⁶ Ω m² in the ab plane and 111 along c, with a harmonic mean of 39.1."]}, "run_times": {"this_property": ["r²SCAN single point with band energies, 7 runs (20 atoms, 256 k-points, spin-polarised): from 2.1 min (bands at 20 k-points) to 10 min (bands at 302 k-points) on 16 vCPUs (Intel Xeon), summing to 48 min.", "BoltzTraP2, band interpolation and Boltzmann transport, 4 runs (20 atoms): from 2 s (14 bands, 20 irreducible k-points) to 7 s (18 bands, 302 irreducible k-points) on 4 vCPUs (AMD EPYC), summing to 17 s.", "Together these used 13 vCPU-hours."]}}